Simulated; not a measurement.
{"formula": "NH4FePO4·H2O", "space_group": "Pc", "property": "spontaneous polarisation and its reversal", "method": {"name": "r²SCAN+U+rVV10 (U = 2.5 eV on Fe), by the Berry phase along a path from a relaxed non-polar structure, at 0 K", "program": "The DFT code, with our own scripts for that structure, the path, the branch and the barrier", "known_error": "In our only test against measurement of a route that moves protons, the tilting of thiourea's molecules, the polarisation was 1.9 times the measured one, and in ice a route that passes them between molecules gave one opposite to the molecules' own dipoles."}, "notes": ["The polarisation by this route is the change from the reference, a non-polar structure halfway to the reversed crystal, on the one branch that the Berry phase follows over 11 points of a path from there to the crystal, which are interpolated and not relaxed. It is the charge that this route carries, and one that moves other atoms, or turns whole molecules, can give another size or the opposite sign.", "Protons move on this route. One that turns whole molecules or groups right over isn't tried, and may be far easier, with a polarisation of another size or the opposite sign.", "The components add as vectors along the cell's oblique axes, and so aren't projections.", "The shifts of the crystal's sites run from the reference to the crystal, and are measured from the mean of the O atoms.", "The reference is the top of the path. Another route could be easier.", "References were sought only in the cell of the crystal's magnetic order. An antipolar order that needs a larger cell wasn't tried, and could lie far lower, even below the crystal.", "The remaining notes are on the crystal's structure and ground state.", "In our tests on oxides, the gap in r²SCAN with a U missed measured ones by 0.5 eV on average, and was about as often too wide as too narrow.", "r²SCAN+U+rVV10 can choose the wrong magnetic order, or give one to a crystal that really has none.", "With a U, an order of the d orbitals can distort a crystal far more than it really does."], "caution": "Some of these results are doubtful; see the notes after them.", "values": {"spontaneous_polarisation_μC_per_cm2": null, "switching_barrier_upper_bound_meV_per_atom": 221, "polar_well_depth_upper_bound_meV_per_atom": null, "ideal_switching_field_upper_bound_MV_per_cm": null, "polarisation_by_this_route_μC_per_cm2": 81.2, "its_components_along_the_axes_μC_per_cm2": {"a": -85.3, "c": -7.0}, "quanta_between_branches_μC_per_cm2": {"a": 32.5, "c": 48.8}, "shifts_along_the_polarisation_Å": {"N": 0.31, "H1": 0.4, "H2": 0.4, "H3": 0.36, "H4": 0.8, "H5": 0.32, "H6": 0.15, "Fe": 0.95, "P": 0.63, "O1": -0.26, "O2": -0.07, "O3": 0.31, "O4": 0.02, "O5": 0.0}, "reference_band_gap_eV": 2.98, "reference_energy_above_the_crystal_meV_per_atom": null, "reference_structure": {"space_group": "Pmmn", "origin_choice": 2, "cell": {"a": 4.024, "b": 5.532, "c": 10.326}, "sites": [["N", "2a", 0.25, 0.25, 0.0201], ["H", "4e", 0.25, 0.1034, 0.0803], ["H", "4e", 0.25, 0.6087, 0.7451], ["H", "4f", 0.0451, 0.25, 0.9593], ["Fe", "2a", 0.25, 0.25, 0.504], ["P", "2b", 0.25, 0.75, 0.3007], ["O", "2a", 0.25, 0.25, 0.6894], ["O", "2b", 0.25, 0.75, 0.1544], ["O", "2b", 0.25, 0.75, 0.8012], ["O", "4e", 0.25, 0.5176, 0.3812]]}}, "structure": {"cell": {"a": 4.783, "b": 8.753, "c": 7.186, "beta": 128.32}, "sites": [["N", "2a", 0, 0.0298, 0], ["H", "2a", 0.1129, 0.1113, 0.1294], ["H", "2a", 0.1993, 0.0323, 0.5151], ["H", "2a", 0.3421, 0.2915, 0.8522], ["H", "2a", 0.5227, 0.3069, 0.1232], ["H", "2a", 0.8352, 0.0808, 0.8338], ["H", "2a", 0.8423, 0.0421, 0.5157], ["Fe", "2a", 0.8782, 0.4777, 0.0147], ["P", "2a", 0.4434, 0.3018, 0.513], ["O", "2a", 0.1393, 0.3256, 0.5245], ["O", "2a", 0.3616, 0.3711, 0.2849], ["O", "2a", 0.5257, 0.1306, 0.5294], ["O", "2a", 0.5702, 0.2847, 0.0113], ["O", "2a", 0.7869, 0.3891, 0.7205]], "relaxed_in": "r²SCAN+U+rVV10 (U = 2.5 eV on Fe)", "starting_structure": "a calculated one from the Materials Project"}, "ground_state": {"method": "r²SCAN+U+rVV10", "program": "dft", "energy_above_hull_meV_per_atom": 0, "magnetic_order": "antiferromagnetic"}, "notes_on_the_results": {"notes": ["Those differ slightly, which adds to the error of any difference between the runs, and can by itself fail a check.", "The polarisation is given as this route's and not as the crystal's, since the route carries so little charge for its barrier that a field is unlikely to drive it.", "Relaxed with its symmetry held, the reference came out 221 meV per atom above the crystal. It is given with its own axes, origin and order of sites.", "The ideal field, which is too unsure to be given as a value, came out as 94.6 MV/cm, from the path's steepest slope of the energy against the polarisation, with the whole crystal turning over at once. Real crystals switch at far lower fields, by moving the walls between domains, if they don't break down first.", "The path has a gap at every point that was calculated.", "With a U this crystal's electrons have several states, which weren't searched again in the reference. That could therefore lie lower, so its energy, the well's depth and the field aren't given as values. Where a reference slides back into the crystal, it is relaxed again from a symmetric filling of the orbitals, which can leave it tens of meV per atom too high.", "The remaining notes are on the crystal's structure and ground state.", "The crystal's relaxation began in space group Pmn2_1 with 28 atoms in the primitive cell, and didn't keep that symmetry.", "The lowest calculated mixture of competing phases rests on the fitted energy of Fe, with which that metal's compounds are usually off by 0.1 eV for each of its atoms, and seldom by over 0.3. Alloys and other metal-rich compounds of Fe are left out in r²SCAN+U+rVV10, and one of them might lower the mixture."]}, "run_times": {"this_property": ["r²SCAN+U+rVV10 relaxation, 3 runs (56 atoms, spin-polarised): from 31 s (24 k-points, 2 steps) to 3.1 min (24 k-points, 13 steps) on 16 vCPUs (Intel Xeon), summing to 4.9 min.", "r²SCAN+U+rVV10 single point with band energies, 2 runs (56 atoms, 90 k-points, spin-polarised): 75 s (bands at 81 k-points) and 2.2 min (bands at 20 k-points) on 16 vCPUs (AMD EPYC).", "r²SCAN+U+rVV10 single point with Berry-phase polarisation, 12 runs (56 atoms, 4×4×4 k-mesh, spin-polarised): 2.7 to 12 min each on 16 vCPUs, summing to 75 min.", "r²SCAN+U+rVV10 single point with Berry-phase polarisation, 2 runs (56 atoms, 4×4×4 k-mesh, spin-polarised): 32 to 40 s each on 16 vCPUs (AMD EPYC).", "r²SCAN+U+rVV10 single point with Berry-phase polarisation, with its SCF unconverged (56 atoms, 4×4×4 k-mesh, spin-polarised): 8.4 min on 16 vCPUs (Intel Xeon).", "Together these used 25 vCPU-hours."]}}